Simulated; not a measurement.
{"material": "amorphous SiO₂/largely crystalline HfO₂ with an oxide layer of 75% Ga and 25% Tl", "family": "dipole layers between amorphous silica and largely crystalline hafnia", "design": {"dopant": "Tl", "codopant": "Ga", "share": 75}, "added_cations_1e14_per_cm2": {"Ga": 5.44, "Tl": 1.81}, "method": "Learned potentials made this structure. NEP89 quenched the two films, and PET-MAD relaxed them, and then, with every mass set to 25 u, melted the middle of the stack at 5000 K, held it at 3200 K for 4.5 ps, cooled it to 1400 K in 9 ps and then to 100 K, and relaxed it. r²SCAN at 500 eV (PAW, Γ point, dipole correction) then relaxed it for up to 12 steps, towards 0.12 eV/Å. Atoms tagged 0 stayed where the potentials put them, and those tagged 2 moved as one body. The undoped stacks' and crystalline oxides' values were calculated beforehand in the DFT code, with the same PAW files. A threshold shift is the vacuum step of a blank, which is the same stack with a layer of HfO₂, less this stack's.", "check_against_measurements": "This method missed its check: for six elements, differences between mean shifts were 0.32 V off, where 0.25 was allowed and predicting no change gives 0.44. That supports a large change's direction, and not its size. The other quantities are unchecked. No measured shift was compared for Ga. No measured shift was compared for Tl.", "limits": "There is no silicon channel, gate metal or fixed charge, and the layer was put at the interface by hand. The potentials have no explicit long-range electrostatics. PET-MAD's energies favour large dipoles more than r²SCAN's do, so it probably exaggerates differences between layers. The slab's free faces can set its gap. The melt's height is fixed by an assumed volume for each oxide, which the added thickness mostly repeats.", "note": "This is one small glass. Its step scatters from glass to glass by 0.6 to 1.2 V, depending on the layer, so only the mean of many is a prediction. A state's shares are as the DFT code divides it among the atoms, and another division would give other shares.", "zero_of_the_shifts": "The blank only adds HfO₂ to HfO₂, which should shift nothing, yet its vacuum step lies 0.26 ± 0.05 V from that of the stack with no layer, for an unknown cause. So the zero of these shifts is unsure by about that much, and those from the blank were mostly more negative than the measured ones.", "threshold_shift_of_all_cells_V": {"mean": -0.435, "standard_error": 0.077, "cells": 125, "mean_from_the_stack_with_no_layer": -0.174}, "r2SCAN": {"vacuum_step_hafnia_less_silica_eV": -0.691, "slab_gap_eV": 4.148, "highest_filled_state_shares": {"O": 0.94, "Si": 0.0, "Hf": 0.01, "Ga": 0.04, "Tl": 0.01}, "lowest_empty_state_shares": {"O": 0.41, "Si": 0.01, "Hf": 0.33, "Ga": 0.07, "Tl": 0.17}, "threshold_shift_V": -0.575, "largest_force_left_eV_per_angstrom": 0.059, "dopants": {"Ga": {"effective_coordination_number": 3.92, "oxygen_bond_angstrom": 1.85, "share_of_its_oxygens_on_Si": 0.29, "share_of_its_oxygens_on_Hf": 0.67}, "Tl": {"effective_coordination_number": 5.23, "oxygen_bond_angstrom": 2.832, "share_of_its_oxygens_on_Si": 0.58, "share_of_its_oxygens_on_Hf": 0.42}}, "Si_O_Si_bridges": 45, "oxygens_on_one_Si": 7, "O_O_bonds": 0}, "structure_from_the_learned_potentials": {"cell_angstrom": [10.5, 10.5, 29.0], "elements": "O O Si O O O O O O Si Si O Si Si Si O O O Si O O O Si O O O Si Si O O Si O O O Si O Si O O Si O O O O O Si O Si O Si Si O O Si Si Si O O O O O Si O O O O Si Si O O O O Hf O O Hf Hf O O Hf O O O Hf O O O O O O O O O Hf O O O Hf Hf O O Hf O Hf O O Hf O Hf O Hf O O O Hf O Hf Hf O O O O O Hf Hf O Hf Hf Hf Hf O O O O O O Hf O O O O Hf O O O O Ga O Tl O O O Tl Ga Ga O O Ga O Ga Ga O", "tags": "011110111000001011111011111000010110111000100010011000110110111011010101211221211111222112112222112221111222212121111222221121121111112211222222111111111111111111", "positions_angstrom": [[4.499, 5.243, 8.198], [2.202, 0.409, 11.654], [5.873, 4.32, 12.198], [6.533, 8.538, 11.553], [5.967, 6.815, 9.731], [5.368, 9.921, 8.027], [5.777, 4.352, 10.527], [8.971, 0.499, 9.864], [0.1, 6.604, 10.689], [0.792, 3.009, 8.848], [7.914, 2.068, 6.574], [8.447, 5.785, 8.707], [2.76, 0.124, 5.833], [0.438, 2.083, 6.063], [9.147, 6.722, 9.885], [2.792, 8.955, 5.42], [0.628, 7.548, 13.428], [9.041, 8.284, 9.394], [1.082, 7.02, 11.958], [8.194, 6.485, 11.157], [0.64, 9.666, 10.032], [0.823, 3.657, 5.679], [3.551, 5.929, 12.376], [5.959, 0.982, 10.032], [7.317, 8.794, 13.97], [7.822, 2.47, 11.11], [1.508, 1.868, 11.489], [3.788, 9.513, 8.221], [1.086, 4.467, 8.129], [6.609, 2.054, 5.569], [2.963, 7.455, 6.251], [6.075, 6.053, 12.369], [4.731, 3.863, 5.943], [5.34, 2.485, 12.091], [4.958, 5.538, 9.723], [4.02, 1.155, 5.415], [1.007, 7.134, 14.992], [1.939, 5.693, 12.351], [9.039, 9.324, 11.838], [8.201, 5.135, 7.25], [9.337, 1.757, 5.82], [6.716, 5.608, 6.681], [10.384, 1.781, 11.688], [8.079, 3.522, 7.278], [2.84, 0.066, 7.453], [6.01, 0.874, 8.443], [3.776, 5.947, 10.745], [5.057, 2.26, 6.101], [9.622, 5.495, 6.48], [9.227, 1.955, 10.539], [6.508, 1.559, 11.425], [3.342, 8.028, 7.728], [1.396, 0.926, 5.373], [5.08, 5.308, 6.668], [2.102, 9.581, 10.723], [6.671, 6.99, 11.177], [7.493, 1.018, 7.764], [2.112, 8.165, 11.461], [4.031, 7.14, 13.32], [1.676, 6.366, 6.268], [1.809, 2.516, 10.004], [7.532, 9.404, 12.496], [9.815, 3.072, 9.534], [4.261, 6.503, 5.87], [3.392, 9.628, 9.775], [8.548, 8.456, 16.458], [0.707, 5.04, 6.617], [9.549, 9.551, 10.286], [0.707, 1.94, 7.645], [2.117, 2.788, 12.633], [5.08, 1.998, 7.714], [6.966, 0.408, 12.433], [8.992, 4.703, 22.088], [7.041, 5.145, 17.782], [7.316, 10.29, 17.915], [3.741, 2.116, 23.193], [7.241, 2.117, 23.195], [1.437, 8.33, 16.004], [5.49, 6.065, 23.568], [1.833, 8.86, 17.934], [2.038, 10.071, 19.95], [4.789, 6.288, 15.912], [8.924, 6.794, 18.35], [9.058, 8.879, 18.376], [0.237, 8.839, 21.812], [8.994, 3.261, 23.617], [3.74, 8.839, 21.809], [3.735, 4.594, 17.84], [9.392, 2.174, 19.09], [3.745, 6.117, 21.61], [3.71, 9.728, 18.033], [2.655, 6.952, 18.046], [7.235, 8.838, 21.81], [8.985, 9.951, 22.095], [7.239, 6.119, 21.61], [8.986, 0.817, 23.568], [10.269, 4.715, 17.761], [0.093, 5.88, 19.38], [5.488, 9.955, 22.098], [7.245, 3.588, 21.802], [1.99, 3.258, 23.611], [0.431, 0.953, 19.502], [4.462, 1.762, 17.469], [5.641, 7.31, 14.587], [8.872, 5.014, 20.05], [0.241, 6.119, 21.608], [5.493, 4.705, 22.086], [5.489, 0.82, 23.574], [0.238, 7.362, 23.198], [9.017, 10.253, 19.984], [3.739, 7.363, 23.198], [5.527, 10.184, 19.906], [8.985, 8.507, 23.622], [5.489, 4.838, 19.914], [8.611, 6.105, 16.476], [1.893, 5.075, 19.986], [7.16, 6.224, 19.48], [0.239, 2.116, 23.192], [1.988, 6.063, 23.564], [3.743, 3.587, 21.8], [1.989, 0.816, 23.565], [0.237, 0.868, 21.609], [7.317, 8.211, 19.265], [7.337, 1.126, 19.43], [7.235, 7.363, 23.199], [7.201, 6.08, 15.004], [5.554, 3.551, 18.098], [1.988, 9.95, 22.093], [5.649, 8.952, 18.239], [3.697, 5.863, 19.469], [5.484, 2.183, 19.677], [2.083, 1.989, 19.036], [3.878, 1.638, 14.672], [0.407, 7.892, 19.035], [3.747, 0.868, 21.611], [1.989, 8.506, 23.621], [3.806, 0.918, 19.338], [5.653, 3.472, 15.953], [7.236, 0.869, 21.611], [0.241, 3.588, 21.798], [5.486, 8.51, 23.627], [1.993, 4.702, 22.086], [8.989, 6.065, 23.566], [5.492, 3.263, 23.613], [4.3, 4.492, 12.909], [10.128, 6.409, 15.374], [7.349, 9.684, 15.718], [7.303, 2.549, 17.963], [10.296, 4.171, 13.75], [0.242, 10.224, 17.889], [2.062, 5.884, 15.169], [5.766, 8.718, 16.145], [2.09, 2.673, 16.587], [3.808, 2.613, 13.217], [5.326, 1.615, 15.777], [7.032, 3.876, 13.232], [5.152, 7.196, 19.05], [3.2, 5.915, 16.564], [6.892, 0.869, 15.334], [8.914, 3.451, 17.788], [7.019, 4.17, 15.019], [8.642, 4.007, 15.911]]}, "structure_after_r2SCAN": {"cell_angstrom": [10.5, 10.5, 29.0], "elements": "O O Si O O O O O O Si Si O Si Si Si O O O Si O O O Si O O O Si Si O O Si O O O Si O Si O O Si O O O O O Si O Si O Si Si O O Si Si Si O O O O O Si O O O O Si Si O O O O Hf O O Hf Hf O O Hf O O O Hf O O O O O O O O O Hf O O O Hf Hf O O Hf O Hf O O Hf O Hf O Hf O O O Hf O Hf Hf O O O O O Hf Hf O Hf Hf Hf Hf O O O O O O Hf O O O O Hf O O O O Ga O Tl O O O Tl Ga Ga O O Ga O Ga Ga O", "tags": "011110111000001011111011111000010110111000100010011000110110111011010101211221211111222112112222112221111222212121111222221121121111112211222222111111111111111111", "positions_angstrom": [[4.499, 5.243, 8.198], [2.134, 0.403, 11.642], [5.754, 4.369, 12.187], [6.427, 8.605, 11.513], [5.835, 6.867, 9.745], [5.368, 9.921, 8.027], [5.716, 4.392, 10.522], [8.885, 0.523, 9.877], [-0.015, 6.622, 10.651], [0.792, 3.009, 8.848], [7.914, 2.068, 6.574], [8.447, 5.785, 8.707], [2.76, 0.124, 5.833], [0.438, 2.083, 6.063], [9.038, 6.762, 9.886], [2.792, 8.955, 5.42], [0.359, 7.505, 13.37], [8.92, 8.324, 9.406], [0.93, 7.014, 11.94], [8.064, 6.521, 11.14], [0.542, 9.676, 10.039], [0.823, 3.657, 5.679], [3.378, 5.901, 12.324], [5.938, 0.998, 10.027], [7.101, 8.806, 13.959], [7.772, 2.521, 11.101], [1.444, 1.864, 11.488], [3.788, 9.513, 8.221], [1.086, 4.467, 8.129], [6.609, 2.054, 5.569], [2.963, 7.455, 6.251], [5.938, 6.103, 12.363], [4.731, 3.863, 5.943], [5.249, 2.507, 12.05], [4.877, 5.559, 9.725], [4.02, 1.155, 5.415], [0.621, 7.095, 14.952], [1.773, 5.675, 12.306], [8.927, 9.344, 11.86], [8.201, 5.135, 7.25], [9.337, 1.757, 5.82], [6.716, 5.608, 6.681], [10.321, 1.778, 11.671], [8.079, 3.522, 7.278], [2.84, 0.066, 7.453], [6.01, 0.874, 8.443], [3.638, 5.902, 10.699], [5.057, 2.26, 6.101], [9.622, 5.495, 6.48], [9.173, 1.982, 10.528], [6.457, 1.606, 11.423], [3.342, 8.028, 7.728], [1.396, 0.926, 5.373], [5.08, 5.308, 6.668], [2.016, 9.572, 10.718], [6.549, 7.046, 11.186], [7.493, 1.018, 7.764], [1.971, 8.169, 11.486], [3.821, 7.129, 13.255], [1.676, 6.366, 6.268], [1.788, 2.498, 10.005], [7.407, 9.434, 12.508], [9.799, 3.068, 9.51], [4.261, 6.503, 5.87], [3.31, 9.596, 9.763], [8.159, 8.379, 16.464], [0.707, 5.04, 6.617], [9.45, 9.576, 10.312], [0.707, 1.94, 7.645], [2.023, 2.81, 12.622], [5.08, 1.998, 7.714], [6.906, 0.463, 12.442], [8.494, 4.631, 22.047], [6.604, 5.062, 17.752], [6.86, 10.222, 17.881], [3.242, 2.044, 23.153], [6.742, 2.045, 23.155], [1.017, 8.302, 15.96], [4.991, 5.993, 23.528], [1.377, 8.799, 17.903], [1.557, 9.99, 19.909], [4.379, 6.334, 15.883], [8.46, 6.734, 18.376], [8.607, 8.804, 18.372], [-0.262, 8.767, 21.771], [8.495, 3.189, 23.577], [3.242, 8.766, 21.768], [3.3, 4.536, 17.766], [8.95, 2.109, 19.053], [3.246, 6.045, 21.569], [3.249, 9.663, 17.987], [2.194, 6.894, 18.009], [6.736, 8.765, 21.77], [8.486, 9.879, 22.054], [6.74, 6.047, 21.569], [8.487, 0.745, 23.527], [9.78, 4.691, 17.725], [-0.38, 5.814, 19.378], [4.99, 9.883, 22.057], [6.746, 3.516, 21.761], [1.491, 3.186, 23.57], [-0.03, 0.878, 19.46], [4.044, 1.686, 17.391], [5.352, 7.294, 14.592], [8.389, 4.933, 20.017], [-0.258, 6.047, 21.568], [4.994, 4.633, 22.046], [4.99, 0.748, 23.534], [-0.261, 7.29, 23.157], [8.533, 10.193, 19.952], [3.24, 7.291, 23.157], [5.054, 10.112, 19.854], [8.486, 8.435, 23.582], [5.003, 4.76, 19.866], [8.278, 6.015, 16.498], [1.416, 4.993, 19.94], [6.672, 6.152, 19.442], [-0.26, 2.043, 23.151], [1.49, 5.991, 23.524], [3.244, 3.515, 21.759], [1.49, 0.744, 23.524], [-0.262, 0.796, 21.568], [6.83, 8.14, 19.224], [6.855, 1.044, 19.399], [6.736, 7.29, 23.158], [6.834, 6.015, 15.059], [5.113, 3.494, 18.051], [1.49, 9.878, 22.052], [5.186, 8.879, 18.191], [3.221, 5.783, 19.422], [4.992, 2.12, 19.631], [1.62, 1.896, 18.955], [3.682, 1.472, 14.531], [-0.042, 7.814, 19.001], [3.248, 0.796, 21.57], [1.49, 8.434, 23.58], [3.343, 0.851, 19.29], [5.248, 3.416, 15.879], [6.737, 0.796, 21.571], [-0.258, 3.516, 21.757], [4.987, 8.438, 23.586], [1.494, 4.63, 22.046], [8.49, 5.993, 23.526], [4.993, 3.191, 23.572], [4.174, 4.498, 12.877], [9.72, 6.385, 15.294], [7.024, 9.667, 15.721], [6.85, 2.469, 17.947], [10.015, 4.097, 13.791], [-0.232, 10.145, 17.86], [1.663, 5.842, 15.136], [5.406, 8.741, 16.089], [1.776, 2.533, 16.458], [3.716, 2.584, 13.179], [5.015, 1.529, 15.758], [6.89, 3.91, 13.233], [4.679, 7.11, 18.972], [2.803, 5.891, 16.522], [6.625, 0.866, 15.34], [8.475, 3.353, 17.75], [6.67, 4.107, 15.022], [8.273, 3.907, 15.907]]}, "run_times": ["melt and quench of 2 cells with the learned potential PET-MAD, 64 runs (162 atoms): 3,101 to 7,456 s each on 4 vCPUs (AMD EPYC, Intel Xeon).", "r²SCAN relaxation, 126 runs (162 atoms): 112 to 1,014 s each on 16 vCPUs (AMD EPYC, Intel Xeon).", "HSE06 single point, 4 runs (162 atoms): 435 to 557 s each on 16 vCPUs (AMD EPYC)."]}